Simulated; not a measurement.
{"formula": "VNiAl2", "space_group": "P4/mmm", "property": "Bader charges", "method": {"name": "r²SCAN, with Bader's analysis of the density", "program": "our DFT code", "known_error": "In our tests on over 100 crystals, our DFT code's and VASP's mean charges of an element differed by 0.01 e in the median, and by about 0.3 e at most, in perchlorates, where our DFT code's match a calculation with all the electrons."}, "notes": ["A Bader charge is not an oxidation state: in a salt it's usually smaller, and in an alloy it also counts how the atoms share the space.", "Our own script averages the atoms' charges, and gives any maximum of the density on a bond between two like atoms of a non-metal or metalloid to those atoms.", "Electrons between the atoms, as in an electride, count as an atom's unless the density has a maximum there."], "caution": "The crystal's structure or ground state is in some doubt; see the notes after the results.", "structure": {"cell": {"a": 2.737, "c": 7.03}, "sites": [["V", "1a", 0, 0, 0], ["Ni", "1b", 0, 0, 0.5], ["Al", "2h", 0.5, 0.5, 0.2818]], "relaxed_in": "r²SCAN", "starting_structure": "a calculated one from the Alexandria database"}, "values": {"mean_charges_e": {"V": 0.23, "Ni": -2.12, "Al": 0.95}, "mean_basin_volumes_Å3": {"V": 14.0, "Ni": 18.6, "Al": 10.0}}, "ground_state": {"method": "r²SCAN", "program": "our DFT code", "energy_above_hull_meV_per_atom": 20, "magnetic_order": "antiferromagnetic"}, "notes_on_the_results": {"notes": ["The remaining notes are on the crystal's structure and ground state.", "Only some starts reach its moments, and DFT often gives such a metal moments that the real one lacks, so this one's may not be real."]}, "run_times": {"this_property": ["Our DFT code, r²SCAN single point with Bader charges (8 atoms, 810 k-points, spin-polarised): 37 s on 4 vCPUs (AMD EPYC)."]}}